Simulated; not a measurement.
{"formula": "AgCuHg2F8", "space_group": "P-1", "property": "band gap", "method": {"name": "HSE06, without phonons or spin–orbit coupling, but for the values that name the coupling", "program": "dft", "known_error": "In our tests on 44 magnetic insulators of 3d metals, HSE06 missed the measured gap, mostly an edge of absorption, by 0.7 eV on average, and was usually too wide."}, "notes": ["The least direct gap is taken within one spin.", "HSE06's band edges were sought on its k-mesh, at points where the ground state's bands lie at or near their edges, and where its own levels pointed to a narrower gap. So a place that symmetry doesn't fix is usually taken from those bands, and is only rough.", "Excitations within a partly filled d shell can absorb light far below this gap.", "That is with the moments along c, and is only an estimate, since a magnet's band edges may be other states in the two methods.", "Coordinates of k are in the reciprocal axes of the conventional cell.", "The remaining notes are on the crystal's structure and ground state.", "r²SCAN can choose the wrong magnetic order, or give one to a crystal that really has none."], "structure": {"cell": {"a": 4.113, "b": 5.443, "c": 7.419, "alpha": 88.56, "beta": 88.9, "gamma": 85.85}, "sites": [["Ag", "1a", 0, 0, 0], ["Cu", "1b", 0, 0, 0.5], ["Hg", "2i", 0.4174, 0.4912, 0.2573], ["F", "2i", 0.096, 0.3454, 0.7459], ["F", "2i", 0.1211, 0.1201, 0.2669], ["F", "2i", 0.362, 0.7676, 0.5062], ["F", "2i", 0.4053, 0.7531, 0.9875]], "relaxed_in": "r²SCAN", "starting_structure": "a calculated one from the Alexandria database"}, "values": {"band_gap_eV": 2.66, "gap_type": "between opposite spins", "valence_top_at": "zone-boundary point k = (0, 0.5, 0)", "conduction_bottom_at": "zone-boundary point k = (0.5, 0.5, 0.5)", "least_direct_gap_eV": 2.94, "least_direct_gap_at": "near k = (0.3, 0.33, 0.4)", "band_gap_with_spin_orbit_eV": 2.63, "sizes_of_the_largest_moments_within_atomic_spheres_μB": {"Cu": 0.8, "Ag": 0.62}}, "ground_state": {"method": "r²SCAN", "program": "dft", "energy_above_hull_meV_per_atom": 35, "band_gap_eV": 0.82, "band_gap_with_spin_orbit_eV": 0.79, "magnetic_order": "ferrimagnetic"}, "notes_on_the_results": {"notes": ["The valence top is in the spin of the positive moments, and the conduction bottom in the other.", "The gap with spin–orbit coupling is HSE06's, less the 0.03 eV that the coupling takes from the gap in r²SCAN on this structure."]}, "run_times": {"this_property": ["HSE06 single point with band energies (12 atoms, 40 k-points, bands at 5 k-points, spin-polarised): 38 s on 16 vCPUs (Intel Xeon)."]}}